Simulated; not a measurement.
{"what": "the O 1s and Al 2p XPS lines at a defect", "defect": "interstitial H", "place": "2.5 Å into the amorphous Al₂O₃ from interface 2, orthorhombic Hf₀.₅Zr₀.₅O₂(100) over amorphous Al₂O₃", "stack": "orthorhombic Hf₀.₅Zr₀.₅O₂(100) on amorphous Al₂O₃", "model": "The clean cell has 285 atoms and is 11.3 × 11.3 Å in the plane. It repeats 13 Å of orthorhombic Hf₀.₅Zr₀.₅O₂ and 11 Å of amorphous Al₂O₃, with no vacuum. The periodic stack has 13 Å of orthorhombic Hf₀.₅Zr₀.₅O₂(100), at its own lattice, and 11 Å of amorphous Al₂O₃, with two abrupt interfaces and no hydrogen. The crystal's longest axis is normal to the interfaces, so it is polarised along them, and not across them. The glass was melted and quenched between the crystal's faces, with springs to keep the crystal whole, on the learned potential NEP89, and then annealed on the learned potential PET-MAD, while a restraint kept the layers from polarising along the normal. This one was chosen from 8 that r²SCAN relaxed, by their energies, gaps, built-in fields and odd coordinations. It was made with Hf, of which Zr then replaced half, in an ordered pattern. r²SCAN aged it by keeping whichever of 322 local disturbances lowered it, and relaxed its atoms and its period. The disorder of so small a cell leaves a built-in field of about 0.3 V/nm in the orthorhombic Hf₀.₅Zr₀.₅O₂, in r²SCAN. It is one model of many possible local structures.", "method": "XPS binding energies by ΔSCF in VASP 6.6.1, with plane waves to 420 eV and PAW potentials, in the screened hybrid HSE06, the meta-GGA r²SCAN and the GGA PBEsol, each self-consistent. A binding energy is the total energy with one core electron taken from one atom, less the ground state's, with the atoms held. The valence electrons relax about the hole. The hole is spherical and has no spin, and the other core electrons are frozen, so there are no multiplets, spin–orbit splittings, satellites or widths. The structures were relaxed beforehand in our DFT code's HSE06. The runs have the one k-point (¼, ¼, ¼). The electron leaves the cell, and the hole's periodic images are removed by this study's own solution of Komsa and Pasquarello's model, with the layers' calculated optical permittivities. That leaves a lone hole at its nearest interface, with the thick layer on each side going on for ever, and with any layer of under 8.5 Å between them as it is. No layer has free carriers. The defect has the lowest form that a search found near its site, from starts that were built by rule or proposed by learned potentials. It's named as it was built, and its bonds show what it became. Only a few of the added and near atoms have a hole. Most near ones were picked for a bond to an added atom or for the largest change of their potential in our DFT code, so they aren't typical. Each charge has the spin that a search for lower electronic states found in our DFT code, and keeps it with the hole. Of the charges that stayed at the defect, those given are up to three that HSE06 has lowest as the Fermi level crosses the gap of orthorhombic Hf₀.₅Zr₀.₅O₂, with the one at its top, and the neutral one of a bare O vacancy. None under −4 was tried, and those over +4 only for some impurities and added protons. The defect's own images are removed by that model too, with static permittivities, and its cell is lined up with the clean stack at the far atoms. The PAW files are Al_GW, H, Hf_sv_GW, O and Zr_sv. VASP's warning from BRMIX comes once, as a charged cell's run starts from neutral atoms' densities, and is harmless there. Where mixing didn't settle, a run went on by direct minimisation, and any error from FEXCP is that first try's.", "known_errors": "Against measurements, this study's HSE06 values (r²SCAN's at metals) were off on average by 0.32 eV (28.4%) in 55 shifts of atoms at interfaces or defects (with the right sign in 50 of the 51 of 0.3 eV or more), 0.33 eV (12.1%) in 16 shifts between layers (with the right sign in 16 of the 16 of 0.3 eV or more) and 0.42 eV (42% of a typical shift of 1 eV) in 38 lines counted from another element's or from a metal's Fermi level. Our marks are 25% with nine right signs in ten for each of the first two groups, and 0.5 eV for the third. By those, the first misses. Without GeO₂'s values, whose miss led us to change Ge's PAW file, the first group was 0.29 eV (26.6%) off, and the first misses. 49 more measured values have no calculated one. A measured peak's assignment to a bonding is itself often inferred, and some were measured on another shell, as Ga's and Ge's 3d. Of the shifts in the first two groups, O's 12 were 0.50 eV (32.1%) off. As a test of the frozen core, HSE06's shifts between gas molecules were set against all-electron ΔSCF in PySCF: O 1s was, on average over 15 shifts, 0.02 eV (1%) off; Al 2p was, on average over 2 shifts, 0.15 eV (12%) off. In r²SCAN, a cell of twice the area moved six shifts in three clean stacks by up to 0.04 eV (4% of a shift of 1 eV), and a 4 × 4 mesh of k-points by up to 0.01. A shift between two layers includes this model's interface dipole. Its error can only be judged from the band offsets, which have the functional's own error too. Over this study's defects the size checks average 0.02, 0.03 and 0.07 eV at charges 0, ±1 and ±2 (about 9, 3 and 6% of the initial-state changes), though far-reaching forms have none. At ±3 and ±4, where few have one, the correction for the defect's images averages 0.4 eV (25%). No higher charge has one, so those are the least sure. ", "notes": ["With the defect in charge −1, O275 lies 1.5 Å from its own site in the clean stack; 5 bonds beyond the defect's own atoms have formed or broken, so the changes include a rearrangement of the stack."], "conventions": "A shift is positive where the binding energy is higher, and counts from a layer's mean line in the clean stack: O 1s from that of the orthorhombic Hf₀.₅Zr₀.₅O₂ and Al 2p from that of the amorphous Al₂O₃. A mean line is that of the layer's regular inner atoms, with their mean initial state and the mean screening of up to three of them. A shift's initial-state part is that of the core's Kohn–Sham level in the ground state, and its final-state part is the rest, which comes from how the hole is screened. Each binding energy is calculated as a difference from the same line in a gas, and put on an absolute scale by the measured O 1s at 539.9 eV in H₂O (as given in Huang, J. Chem. Theory Comput., 20, 7990, 2024) and Al 2p at 79.33 eV in Al(C₅H₇O₂)₃ (as given in Schaaf, Lawrence Berkeley Laboratory preprint LBL-4176, 1975, on an old scale that is probably about 0.2 eV low). A shift uses no measured value. The valence edge of orthorhombic Hf₀.₅Zr₀.₅O₂ is its bulk's, at the layer's middle in the clean stack, in each functional's own bands, and a crystal's includes spin–orbit coupling. Its distance from this cell's last filled level is our DFT code's, with r²SCAN's for PBEsol. A measurement from the Fermi level is higher by that level's height over the edge. An IAO charge is an atom's charge in our DFT code's intrinsic atomic orbitals, in HSE06, without the hole. Atoms keep their numbers in the clean stack. A depth counts from the plane that divides two layers, which an interface's own atoms can lie on either side of. Interface 1 is orthorhombic Hf₀.₅Zr₀.₅O₂(100) under amorphous Al₂O₃. Interface 2 is orthorhombic Hf₀.₅Zr₀.₅O₂(100) over amorphous Al₂O₃. Added atoms follow the last. A change is an atom's binding energy with the defect, less its own in the clean stack. Places in Å count from the defect's centre, with z across the layers. A size check is what a cell of twice the area, relaxed again, would add to a line's initial-state part, going by the potential at that atom in our DFT code's HSE06. The values don't include it.", "mean_lines_of_the_clean_stack": [{"line": "O 1s", "layer": "orthorhombic Hf₀.₅Zr₀.₅O₂", "inner_atoms": 50, "of_which_a_hole_counts_in_the_mean": 3, "shift_eV": "the zero", "O 1s binding energy from the valence edge of orthorhombic Hf₀.₅Zr₀.₅O₂, eV": {"HSE06": 527.25, "r²SCAN": 527.98, "PBEsol": 528.4}, "standard_deviation_of_their_initial_state_shifts_in_PBEsol_eV": 0.18, "slope_of_the_layer's_initial_state_shifts_along_z_in_PBEsol_eV_per_nm": 0.2, "part of the line that is screening by the other layers, in the continuum model, eV": 0.04}, {"line": "Al 2p", "layer": "amorphous Al₂O₃", "inner_atoms": 28, "of_which_a_hole_counts_in_the_mean": 3, "shift_eV": "the zero", "Al 2p binding energy from the valence edge of orthorhombic Hf₀.₅Zr₀.₅O₂, eV": {"HSE06": 71.52, "r²SCAN": 72.26, "PBEsol": 72.55}, "standard_deviation_of_their_initial_state_shifts_in_PBEsol_eV": 0.3, "slope_of_the_layer's_initial_state_shifts_along_z_in_PBEsol_eV_per_nm": -0.19, "part of the line that is screening by the other layers, in the continuum model, eV": -0.09}, {"line": "O 1s", "layer": "amorphous Al₂O₃", "inner_atoms": 35, "of_which_a_hole_counts_in_the_mean": 3, "shift_eV": {"HSE06": 0.87, "r²SCAN": 0.95, "PBEsol": 0.88}, "O 1s binding energy from the valence edge of orthorhombic Hf₀.₅Zr₀.₅O₂, eV": {"HSE06": 528.12, "r²SCAN": 528.93, "PBEsol": 529.28}, "standard_deviation_of_their_initial_state_shifts_in_PBEsol_eV": 0.41, "slope_of_the_layer's_initial_state_shifts_along_z_in_PBEsol_eV_per_nm": -0.19, "part of the line that is screening by the other layers, in the continuum model, eV": -0.08}], "the_same_atoms_in_the_clean_stack": [{"atom": "O148", "place": "1.0 Å into the amorphous Al₂O₃ from interface 2", "bonds_angstrom": {"Al176": 1.788, "Al166": 1.919, "Zr2": 2.218}, "bond_angles_degrees": [105, 113, 114], "iao_charge": -0.87, "O 1s shift, eV": {"HSE06": 0.06, "PBEsol": 0.08}, "parts_of_PBEsol's_shift_eV": {"initial_state": -0.46, "final_state": 0.54}}, {"atom": "Al183", "place": "3.8 Å into the amorphous Al₂O₃ from interface 2", "bonds_angstrom": {"O275": 1.753, "O255": 1.813, "O150": 1.817, "O284": 1.831}, "iao_charge": 1.31, "Al 2p shift, eV": {"HSE06": -0.03, "r²SCAN": -0.03, "PBEsol": -0.03}, "parts_of_PBEsol's_shift_eV": {"initial_state": 0.02, "final_state": -0.05}}, {"atom": "O275", "place": "2.0 Å into the amorphous Al₂O₃ from interface 2", "bonds_angstrom": {"Al183": 1.753, "Al186": 1.888, "Al166": 2.01}, "bond_angles_degrees": [98, 119, 140], "iao_charge": -0.89, "O 1s shift, eV": {"HSE06": 0.3, "r²SCAN": 0.37, "PBEsol": 0.32}, "parts_of_PBEsol's_shift_eV": {"initial_state": -0.49, "final_state": 0.81}}], "with_the_defect": [{"charge": "+1", "net_spin_moment_mu_B": 0, "Fermi levels at which our DFT code's HSE06 has it lowest of the charges that stayed at the defect, in eV over the valence edge of orthorhombic Hf₀.₅Zr₀.₅O₂ where that layer comes nearest, in a gap of 5.57 eV": [0.0, 3.93], "place": "1.5 Å into the amorphous Al₂O₃ from interface 2", "new_bonds_angstrom": {"O148–H286": 0.98}, "atoms_with_a_hole": [{"atom": "O148", "which": "bonded to the added H", "place": "1.2 Å into the amorphous Al₂O₃ from interface 2", "bonds_angstrom": {"H286": 0.984, "Al176": 1.86, "Al166": 1.966, "Zr2": 2.691}, "iao_charge": -0.76, "O 1s shift, eV": {"HSE06": 2.73, "r²SCAN": 2.77, "PBEsol": 2.55}, "parts_of_PBEsol's_shift_eV": {"initial_state": 1.41, "final_state": 1.14}, "change_eV": {"HSE06": 2.67, "r²SCAN": 2.67, "PBEsol": 2.47}, "parts_of_PBEsol's_change_eV": {"initial_state": 1.87, "final_state": 0.6}, "size_check_eV": 0.02}, {"atom": "Al183", "which": "3.3 Å from the defect's centre", "place": "3.8 Å into the amorphous Al₂O₃ from interface 2", "bonds_angstrom": {"O275": 1.762, "O255": 1.813, "O150": 1.815, "O284": 1.833}, "iao_charge": 1.31, "Al 2p shift, eV": {"HSE06": 0.2, "r²SCAN": 0.18, "PBEsol": 0.18}, "parts_of_PBEsol's_shift_eV": {"initial_state": 0.21, "final_state": -0.03}, "change_eV": {"HSE06": 0.22, "r²SCAN": 0.22, "PBEsol": 0.2}, "parts_of_PBEsol's_change_eV": {"initial_state": 0.2, "final_state": 0.0}, "size_check_eV": 0.0}, {"atom": "O275", "which": "2.6 Å from the defect's centre", "place": "2.0 Å into the amorphous Al₂O₃ from interface 2", "bonds_angstrom": {"Al183": 1.762, "Al186": 1.89, "Al166": 1.982}, "bond_angles_degrees": [97, 119, 140], "iao_charge": -0.9, "O 1s shift, eV": {"HSE06": 0.55, "r²SCAN": 0.62, "PBEsol": 0.55}, "parts_of_PBEsol's_shift_eV": {"initial_state": -0.28, "final_state": 0.83}, "change_eV": {"HSE06": 0.26, "r²SCAN": 0.25, "PBEsol": 0.23}, "parts_of_PBEsol's_change_eV": {"initial_state": 0.21, "final_state": 0.02}, "size_check_eV": 0.01}], "near_atoms_angstrom": {"H286": [0.0, 0.0, 0.0], "O148": [-0.46, -0.81, 0.32], "O206": [0.65, 1.58, -0.43], "Al163": [-0.75, 2.22, 0.55], "Al176": [-1.73, -1.49, -0.85], "Al166": [0.88, -2.23, 0.52], "O275": [2.26, -1.19, -0.45], "O280": [-1.78, 1.23, 1.65], "Al178": [0.55, 1.55, -2.24], "O255": [0.68, -0.27, -2.71], "O133": [0.96, 1.83, 2.04], "Al198": [2.15, 2.08, 0.56], "O245": [-1.24, 1.25, -2.52], "O239": [-2.97, -0.92], "O279": [-0.31, -3.02, -0.86], "Zr2": [-1.73, -0.53, 2.68], "O135": [2.04, -1.68, 1.94], "Al183": [2.19, -1.14, -2.21]}, "PBEsol's initial-state changes of the near atoms' lines, with no hole, eV": {"O148 1s": 1.87, "O206 1s": 0.79, "Al163 2p": 0.24, "Al176 2p": 0.59, "Al166 2p": 0.24, "O275 1s": 0.21, "O280 1s": 0.27, "Al178 2p": 0.32, "O255 1s": 0.08, "O133 1s": 0.16, "Al198 2p": 0.34, "O245 1s": 0.23, "O239 1s": 0.27, "O279 1s": 0.3, "Zr2 3d": 0.22, "O135 1s": 0.12}}, {"charge": "−1", "net_spin_moment_mu_B": 0, "Fermi levels at which our DFT code's HSE06 has it lowest of the charges that stayed at the defect, in eV over the valence edge of orthorhombic Hf₀.₅Zr₀.₅O₂ where that layer comes nearest, in a gap of 5.57 eV": [3.95, 5.57], "place": "2.3 Å into the amorphous Al₂O₃ from interface 2", "new_bonds_angstrom": {"Al153–O255": 2.11, "Al153–O284": 2.03, "Al160–O275": 1.97, "Al166–H286": 1.69, "Al183–H286": 1.69}, "broken_bonds_angstrom": {"Al160–O284": 2.38, "Al166–O275": 3.56}, "atoms_with_a_hole": [{"atom": "O148", "which": "2.4 Å from the defect's centre", "place": "1.0 Å into the amorphous Al₂O₃ from interface 2", "bonds_angstrom": {"Al176": 1.769, "Al166": 1.928, "Zr2": 2.15}, "bond_angles_degrees": [104, 113, 117], "iao_charge": -0.86, "O 1s shift, eV": {"HSE06": -0.1, "r²SCAN": -0.06, "PBEsol": -0.07}, "parts_of_PBEsol's_shift_eV": {"initial_state": -0.61, "final_state": 0.54}, "change_eV": {"HSE06": -0.16, "r²SCAN": -0.16, "PBEsol": -0.15}, "parts_of_PBEsol's_change_eV": {"initial_state": -0.15, "final_state": 0.0}, "size_check_eV": -0.03}, {"atom": "Al183", "which": "bonded to the added H", "place": "3.6 Å into the amorphous Al₂O₃ from interface 2", "bonds_angstrom": {"H286": 1.689, "O284": 1.842, "O275": 1.873, "O150": 1.875, "O255": 1.919}, "iao_charge": 1.22, "Al 2p shift, eV": {"HSE06": -0.51, "r²SCAN": -0.51, "PBEsol": -0.52}, "parts_of_PBEsol's_shift_eV": {"initial_state": -0.27, "final_state": -0.25}, "change_eV": {"HSE06": -0.48, "r²SCAN": -0.48, "PBEsol": -0.49}, "parts_of_PBEsol's_change_eV": {"initial_state": -0.29, "final_state": -0.2}, "size_check_eV": 0.01}, {"atom": "O275", "which": "2.4 Å from the defect's centre", "place": "2.4 Å into the amorphous Al₂O₃ from interface 2", "bonds_angstrom": {"Al186": 1.75, "Al183": 1.873, "Al160": 1.965}, "bond_angles_degrees": [99, 114, 133], "iao_charge": -0.91, "O 1s shift, eV": {"HSE06": -0.6, "r²SCAN": -0.51, "PBEsol": -0.52}, "parts_of_PBEsol's_shift_eV": {"initial_state": -1.37, "final_state": 0.85}, "change_eV": {"HSE06": -0.89, "r²SCAN": -0.88, "PBEsol": -0.84}, "parts_of_PBEsol's_change_eV": {"initial_state": -0.88, "final_state": 0.04}, "size_check_eV": -0.01}], "near_atoms_angstrom": {"H286": [0.0, 0.0, 0.0], "Al183": [0.99, 0.13, -1.36], "Al166": [-0.59, -1.01, 1.23], "O148": [-2.01, 0.29, 1.27], "O275": [2.36, 0.47, -0.13], "O255": [-0.43, 1.06, -2.26], "O279": [-1.62, -1.95, -0.1], "O135": [0.83, -0.33, 2.41], "O150": [0.54, -1.59, -1.96], "O276": [0.59, -2.47, 0.76], "O206": [-0.49, 2.86, 0.24], "Al186": [2.5, 0.24, 1.59], "Al168": [-0.4, -2.82, -1.03], "Al176": [-3.09, -0.22, -0.03], "Al178": [-0.65, 2.83, -1.55], "Al164": [2.3, -2.42, 0.25], "O256": [-2.89, -0.5, -1.76]}, "PBEsol's initial-state changes of the near atoms' lines, with no hole, eV": {"Al183 2p": -0.29, "Al166 2p": -0.48, "O148 1s": -0.15, "O275 1s": -0.88, "O255 1s": -0.33, "O279 1s": -0.4, "O135 1s": -0.03, "O150 1s": -0.47, "O276 1s": -0.13, "O206 1s": -0.16, "Al186 2p": -0.67, "Al168 2p": -0.33, "Al176 2p": -0.17, "Al178 2p": -0.43, "O256 1s": -0.15}}], "agreement_of_the_functionals_on_the_changes": {"margin": 0.1, "all methods": {"on_each_atom's_sign": {"agree": 6, "disagree": 0}, "on_each_pair's_order": {"agree": 14, "disagree": 0, "too_close_to_tell": 1}}, "r²SCAN against HSE06": {"on_each_atom's_sign": {"agree": 6, "disagree": 0}, "on_each_pair's_order": {"agree": 14, "disagree": 0, "too_close_to_tell": 1}, "mean_difference": 0.0, "mean_absolute_difference_as_percent_of_the_mean_size": 0.4, "mean_absolute_difference_in_changes_between_atoms_as_percent_of_their_mean_size": 0.5}, "PBEsol against HSE06": {"on_each_atom's_sign": {"agree": 6, "disagree": 0}, "on_each_pair's_order": {"agree": 14, "disagree": 0, "too_close_to_tell": 1}, "mean_difference": -0.0333, "mean_absolute_difference_as_percent_of_the_mean_size": 6.8, "mean_absolute_difference_in_changes_between_atoms_as_percent_of_their_mean_size": 6.8}}, "median minutes for one hole on 32 CPUs, with each functional starting from the last one's orbitals": {"PBEsol": 5.7, "r²SCAN": 5.3, "HSE06": 40.2}, "run_times": ["single points of the ground state in VASP, in PBEsol, then r²SCAN, then HSE06, 3 runs (285 to 286 atoms): 3,722 to 6,610 s each on 32 vCPUs (AMD EPYC).", "single points with a core hole in VASP, in PBEsol, then r²SCAN, then HSE06, 18 runs (285 to 286 atoms): 2,334 to 5,020 s each on 32 vCPUs (AMD EPYC, Intel Xeon)."]}